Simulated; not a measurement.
{"subject": "A step of wet etching: the Si–N bond of Si(NH₂)₃–NHSiF₃, attacked in water by HF, with 3 further water molecules", "context": "The cluster is a free molecule that stands for one site of silicon nitride, with no lattice to hold it. The etchant is met in dilute HF. Clusters and etchants are crossed systematically, so this needn't be a workable etch, and one step's rate isn't a film's etch rate.", "cluster_smiles": "N[Si:1](N)(N)[NH:2][Si](F)(F)F", "etchant_smiles": "[FH:3]", "numbered_atoms": "1 is the centre, 2 leaves it, and 3 or an atom like it attacks. Protons on N, O, S and halogens are free to move, so the names are of the starting forms.", "total_charge": 0, "method": {"search": "A learned potential (OrbMol-v2), with a correction for the solvent that we fitted to DFT, searched at random for the complexes, intermediates and saddles, with protons passing directly or by way of the other molecules. It kept only paths on which the named etchant breaks the named bond, though a water may bind the centre too, and which leave the cluster's other bonds whole. So an attack by another of the molecules, on another bond or on a capping group may be faster. Most of that search ran on a quicker network that we taught to copy the potential, which then refined the lowest. All structures are closed shells, so no path by way of radicals, or of the solid's own electrons and holes, was searched.", "structures_and_vibrations": "B3LYP-D4 in PySCF, in a C-PCM continuum of water with SMD's radii (but at least 2 Å for metals), then converged the lowest candidates, followed each saddle downhill to both its ends by relaxations in short steps, and gave the vibrations, by differences of its forces. Its basis is def2-SVP on H to F, and def2-TZVP on heavier atoms without the main groups' f functions, with diffuse functions on N, chalcogens and halogens. Every structure, vibration and energy here is from DFT or beyond. ", "energies": "Final energies are single points by PySCF, in the def2-TZVPD basis with density fitting, in SMD's continuum of water at 25 °C, with SMD18's radii for Br and I and at least 2 Å for each metal. Elements past Kr have def2's scalar-relativistic core potentials, and there is no other relativity, no spin–orbit coupling and no counterpoise correction. The second continuum is C-PCM, with 1.2 times the van der Waals radii (1.32 Å for H, and at least 2.4 Å for metals) and no surface tensions. The values in a vacuum are on the same structures. There most ions with two or more negative charges don't bind their last electrons, which only the basis holds in. CCSD(T) is a composite estimate of its basis limit in a vacuum, with ωB97M-V's solvation energy added: Hartree–Fock in quadruple zeta, MP2's correlation extrapolated from triple and quadruple zeta (both by PySCF), and Psi4's DLPNO-CCSD(T) less its local MP2 in triple zeta, with its normal cut-offs, but for a tight one on pairs and looser ones on triples. The bases are jun-cc-pV(n+d)Z for H, B to F and Al to Cl, cc-pwCVnZ for the d block, and aug-cc-pwCVnZ less its highest diffuse shell for the heavier p block, with core potentials from Cu on. The d block's outer cores and the heavier p block's d shells are correlated, and other cores are frozen. On 14 small reactions of ours, the local approximation was 0.014 eV (0.6% of their mean size) from canonical CCSD(T) on average, and at most 0.04 eV (3%), and bound every complex a little too weakly.", "charges_and_bond_orders": "Charges, Wiberg's bond orders (both in intrinsic atomic orbitals) and frontier levels are ωB97M-V's in SMD. Atoms are numbered by their lines in that point's own structure, and angles are in degrees.", "free_energies": "A free energy adds to each method's energy the zero-point and thermal terms of a rigid rotor and harmonic oscillator, with Grimme's free-rotor entropy for soft modes, at 1 mol/L. Each state is the lowest arrangement that was found for it, with no symmetry number or entropy of conformers, so values are for one bond. Changes of conformer and of hydrogen bonds, the moves of protons away from an intermediate's centre or within the reactants' and products' complexes, and a metal's uptake of water are all taken to be fast.", "barriers_and_rates": "The barrier is the largest rise in free energy along the path, from the separate reactants, their complex, or any intermediate that is reached before that rise's top. B3LYP-D4, with estimated thermal terms, judges which minima off the path are so reached. But where such a minimum seemed deep enough to raise the barrier, and its way in lay within about 30 kJ/mol of that top, ωB97M-V at 25 °C settles it for all methods. Every method's barrier is along the path that is lowest by ωB97M-V, which needn't be its own lowest. Rates are Eyring's, with no tunnelling or recrossing. The continuum is that of pure water at 25 °C at every temperature, which is a rough stand-in for a hot or concentrated bath, and its own entropy is counted in the energy. Bringing molecules together costs a gas's entropy here, so a barrier from the separate reactants probably grows too fast with temperature, by roughly 15 kJ/mol in 100 K, and these rates give no reliable activation energy."}, "known_errors": "These calculations missed their check against measurements, in every method. On 31 measured rates of molecules in water, ωB97M-V's barriers are 13 kJ/mol (17%) off on average, which is over a hundredfold in rate. It orders 49 of 53 clearly different pairs of molecules' rates rightly, but its differences are about as far off as the measured ones are large. Against 19 etch rates of Si, Ge and their compounds, each taken as one site's barrier, it's 27 kJ/mol (30%) off, and orders only 16 of 21 clear pairs rightly, so it doesn't predict selectivities. Its 22 activation energies are 30 kJ/mol (51%) too low on average. No molecule tested an oxidation, fluoride's attack on Si, or any bond of Si or Ge but Si–O, and nothing tested HfO₂, ZrO₂, a low-k film or any III–V compound but AlN. For Si–N bonds, ωB97M-V's barriers are 38 kJ/mol (40%) too low on average against six etch rates of silicon nitride, and they wrongly make it faster than silica in dilute HF. In our own tests, three new searches in place of the one, with an earlier and less thorough way of following them up, moved 102 barriers by 4 kJ/mol (6%) on average, 13 of them by over 10, and by at most 26. Converging and vibrating the structures again in a triple-zeta basis on every atom moved 21 smaller cases' barriers by 1.2 kJ/mol (1.4%) on average, and by at most 4. The forces leave out the grid's response. Adding it, on a finer grid, moved 34 structures' free energies by 0.3 kJ/mol on average (0.4% of a typical barrier), and by at most 3.", "separate_reactants": {"about": "The zero of every level is the cluster alone at 1 mol/L, and the etchant together with its waters at 1 mol/L, each in the continuum.", "cluster": {"centre": "Si2", "centre's_charge": 1.75, "centre's_neighbours": [{"atoms": "Si2–N5", "group": "NH(Si), which leaves", "length_ang": 1.757, "bond_order": 0.67, "charge": -1.23, "hydrogen_bonds_accepted": 0}, {"atoms": "Si2–N1", "group": "NH₂", "length_ang": 1.707, "bond_order": 0.84, "charge": -1.05, "hydrogen_bonds_accepted": 0, "angle_from_the_leaving_atom": 119}, {"atoms": "Si2–N3", "group": "NH₂", "length_ang": 1.72, "bond_order": 0.79, "charge": -1.05, "hydrogen_bonds_accepted": 0, "angle_from_the_leaving_atom": 101}, {"atoms": "Si2–N4", "group": "NH₂", "length_ang": 1.71, "bond_order": 0.83, "charge": -1.05, "hydrogen_bonds_accepted": 0, "angle_from_the_leaving_atom": 103}], "highest_filled_eV": -9.478, "lowest_empty_eV": 0.656}, "etchant_with_its_waters": {"molecules": "HF + 3 H₂O", "highest_filled_eV": -11.694}}, "mechanism": "associative: the centre takes a new group, and the bond breaks afterwards", "lowest_path_found": [{"point": "the reactants' complex", "molecules": "Si₂H₈N₄F₃⁺ + F⁻ + 3 H₂O", "free_energy_at_25_C_kJ_per_mol": {"ωB97M-V": 8.7, "PBE0-D3(BJ)": 1.4, "r²SCAN-D4": -0.2, "LC-ωPBE-D3(BJ)": 4.7, "ωB97M-V in C-PCM": 15.0}, "energy_without_thermal_terms_by_ωB97M-V_kJ_per_mol": -54.8, "centre": "Si2", "centre's_charge": 1.78, "centre's_neighbours": [{"atoms": "Si2–N5", "group": "NH(Si), which leaves", "length_ang": 1.726, "bond_order": 0.73, "charge": -1.24, "hydrogen_bonds_accepted": 0}, {"atoms": "Si2–N1", "group": "NH₃", "length_ang": 1.83, "bond_order": 0.57, "charge": -0.82, "hydrogen_bonds_accepted": 0, "angle_from_the_leaving_atom": 102}, {"atoms": "Si2–N3", "group": "NH₂", "length_ang": 1.687, "bond_order": 0.9, "charge": -1.04, "hydrogen_bonds_accepted": 0, "angle_from_the_leaving_atom": 107}, {"atoms": "Si2–N4", "group": "NH₂", "length_ang": 1.689, "bond_order": 0.88, "charge": -1.05, "hydrogen_bonds_accepted": 0, "angle_from_the_leaving_atom": 121}]}, {"point": "saddle 1", "what": "Between the two ends of its descents, Si2–F10 forms.", "unstable_mode_per_cm": "110i", "that_mode_mostly_changes": ["Si2–F10"], "free_energy_at_25_C_kJ_per_mol": {"ωB97M-V": 17.5, "PBE0-D3(BJ)": 20.4, "r²SCAN-D4": 14.3, "LC-ωPBE-D3(BJ)": 16.9, "ωB97M-V in C-PCM": 28.1}, "energy_without_thermal_terms_by_ωB97M-V_kJ_per_mol": -40.7, "centre": "Si2", "centre's_charge": 1.77, "centre's_neighbours": [{"atoms": "Si2–N5", "group": "NH(Si), which leaves", "length_ang": 1.749, "bond_order": 0.71, "charge": -1.22, "hydrogen_bonds_accepted": 0}, {"atoms": "Si2–N1", "group": "NH₃", "length_ang": 1.839, "bond_order": 0.55, "charge": -0.79, "hydrogen_bonds_accepted": 0, "angle_from_the_leaving_atom": 103}, {"atoms": "Si2–N3", "group": "NH₂", "length_ang": 1.691, "bond_order": 0.88, "charge": -1.04, "hydrogen_bonds_accepted": 0, "angle_from_the_leaving_atom": 104}, {"atoms": "Si2–N4", "group": "NH₂", "length_ang": 1.702, "bond_order": 0.84, "charge": -1.03, "hydrogen_bonds_accepted": 0, "angle_from_the_leaving_atom": 102}, {"atoms": "Si2–F10", "group": "F", "length_ang": 2.518, "bond_order": 0.11, "charge": -0.7, "hydrogen_bonds_accepted": 2, "angle_from_the_leaving_atom": 174}]}, {"point": "intermediate 1", "what": "an adduct", "molecules": "Si₂H₈N₄F₄ + 3 H₂O", "free_energy_at_25_C_kJ_per_mol": {"ωB97M-V": -55.2, "PBE0-D3(BJ)": -53.6, "r²SCAN-D4": -59.6, "LC-ωPBE-D3(BJ)": -56.2, "ωB97M-V in C-PCM": -47.1}, "energy_without_thermal_terms_by_ωB97M-V_kJ_per_mol": -123.5, "centre": "Si2", "centre's_charge": 1.78, "centre's_neighbours": [{"atoms": "Si2–N5", "group": "NH(Si), which leaves", "length_ang": 1.764, "bond_order": 0.68, "charge": -1.21, "hydrogen_bonds_accepted": 0}, {"atoms": "Si2–N1", "group": "NH₃", "length_ang": 1.974, "bond_order": 0.44, "charge": -0.78, "hydrogen_bonds_accepted": 0, "angle_from_the_leaving_atom": 89}, {"atoms": "Si2–N3", "group": "NH₂", "length_ang": 1.743, "bond_order": 0.76, "charge": -1.01, "hydrogen_bonds_accepted": 1, "angle_from_the_leaving_atom": 118}, {"atoms": "Si2–N4", "group": "NH₂", "length_ang": 1.747, "bond_order": 0.75, "charge": -1.0, "hydrogen_bonds_accepted": 1, "angle_from_the_leaving_atom": 117}, {"atoms": "Si2–F10", "group": "F", "length_ang": 1.734, "bond_order": 0.46, "charge": -0.63, "hydrogen_bonds_accepted": 0, "angle_from_the_leaving_atom": 88}]}, {"point": "saddle 2", "what": "Between the two ends of its descents, H19 moves from O12 to N4 and H21 moves from O11 to O12.", "unstable_mode_per_cm": "827i", "that_mode_mostly_changes": ["O12–H21", "O11–H21"], "free_energy_at_25_C_kJ_per_mol": {"ωB97M-V": -14.7, "PBE0-D3(BJ)": -22.4, "r²SCAN-D4": -33.9, "LC-ωPBE-D3(BJ)": -20.8, "ωB97M-V in C-PCM": -7.3}, "energy_without_thermal_terms_by_ωB97M-V_kJ_per_mol": -78.9, "note": "By ωB97M-V, with the thermal terms, it lies under a neighbouring minimum, and so is no barrier from that side.", "centre": "Si2", "centre's_charge": 1.8, "centre's_neighbours": [{"atoms": "Si2–N5", "group": "NH(Si), which leaves", "length_ang": 1.745, "bond_order": 0.72, "charge": -1.22, "hydrogen_bonds_accepted": 0}, {"atoms": "Si2–N1", "group": "NH₃", "length_ang": 1.95, "bond_order": 0.47, "charge": -0.79, "hydrogen_bonds_accepted": 0, "angle_from_the_leaving_atom": 90}, {"atoms": "Si2–N3", "group": "NH₂", "length_ang": 1.699, "bond_order": 0.88, "charge": -1.03, "hydrogen_bonds_accepted": 0, "angle_from_the_leaving_atom": 129}, {"atoms": "Si2–N4", "group": "NH₃", "length_ang": 1.851, "bond_order": 0.55, "charge": -0.82, "hydrogen_bonds_accepted": 0, "angle_from_the_leaving_atom": 113}, {"atoms": "Si2–F10", "group": "F", "length_ang": 1.722, "bond_order": 0.47, "charge": -0.63, "hydrogen_bonds_accepted": 0, "angle_from_the_leaving_atom": 89}], "other_changing_bonds": [{"atoms": "N4–H19", "length_ang": 1.095, "bond_order": 0.67}, {"atoms": "O11–H21", "length_ang": 1.182, "bond_order": 0.46}, {"atoms": "O12–H19", "length_ang": 1.561, "bond_order": 0.19}, {"atoms": "O12–H21", "length_ang": 1.246, "bond_order": 0.41}]}, {"point": "intermediate 2", "what": "an adduct", "molecules": "Si₂H₉N₄F₄⁺ + OH⁻ + 2 H₂O", "free_energy_at_25_C_kJ_per_mol": {"ωB97M-V": -13.1, "PBE0-D3(BJ)": -18.7, "r²SCAN-D4": -28.1, "LC-ωPBE-D3(BJ)": -17.7, "ωB97M-V in C-PCM": -6.6}, "energy_without_thermal_terms_by_ωB97M-V_kJ_per_mol": -86.7, "centre": "Si2", "centre's_charge": 1.8, "centre's_neighbours": [{"atoms": "Si2–N5", "group": "NH(Si), which leaves", "length_ang": 1.743, "bond_order": 0.72, "charge": -1.22, "hydrogen_bonds_accepted": 0}, {"atoms": "Si2–N1", "group": "NH₃", "length_ang": 1.932, "bond_order": 0.48, "charge": -0.8, "hydrogen_bonds_accepted": 0, "angle_from_the_leaving_atom": 91}, {"atoms": "Si2–N3", "group": "NH₂", "length_ang": 1.698, "bond_order": 0.88, "charge": -1.03, "hydrogen_bonds_accepted": 0, "angle_from_the_leaving_atom": 130}, {"atoms": "Si2–N4", "group": "NH₃", "length_ang": 1.867, "bond_order": 0.52, "charge": -0.8, "hydrogen_bonds_accepted": 0, "angle_from_the_leaving_atom": 113}, {"atoms": "Si2–F10", "group": "F", "length_ang": 1.724, "bond_order": 0.47, "charge": -0.63, "hydrogen_bonds_accepted": 0, "angle_from_the_leaving_atom": 89}]}, {"point": "saddle 3", "what": "Between the two ends of its descents, Si2–O12 forms and H21 moves from O12 to O11.", "unstable_mode_per_cm": "71i", "that_mode_mostly_changes": ["Si2–O12"], "free_energy_at_25_C_kJ_per_mol": {"ωB97M-V": 31.7, "PBE0-D3(BJ)": 34.3, "r²SCAN-D4": 21.5, "LC-ωPBE-D3(BJ)": 32.0, "ωB97M-V in C-PCM": 38.1}, "energy_without_thermal_terms_by_ωB97M-V_kJ_per_mol": -43.7, "centre": "Si2", "centre's_charge": 1.78, "centre's_neighbours": [{"atoms": "Si2–N5", "group": "NH(Si), which leaves", "length_ang": 1.785, "bond_order": 0.66, "charge": -1.2, "hydrogen_bonds_accepted": 0}, {"atoms": "Si2–N1", "group": "NH₃", "length_ang": 1.925, "bond_order": 0.48, "charge": -0.77, "hydrogen_bonds_accepted": 0, "angle_from_the_leaving_atom": 89}, {"atoms": "Si2–N3", "group": "NH₂", "length_ang": 1.72, "bond_order": 0.81, "charge": -1.06, "hydrogen_bonds_accepted": 0, "angle_from_the_leaving_atom": 102}, {"atoms": "Si2–N4", "group": "NH₃", "length_ang": 1.907, "bond_order": 0.52, "charge": -0.78, "hydrogen_bonds_accepted": 0, "angle_from_the_leaving_atom": 164}, {"atoms": "Si2–F10", "group": "F", "length_ang": 1.694, "bond_order": 0.51, "charge": -0.61, "hydrogen_bonds_accepted": 0, "angle_from_the_leaving_atom": 88}, {"atoms": "Si2–O12", "group": "OH₂", "length_ang": 2.65, "bond_order": 0.11, "charge": -0.81, "hydrogen_bonds_accepted": 0, "angle_from_the_leaving_atom": 84}]}, {"point": "intermediate 3", "what": "an adduct", "molecules": "Si₂H₁₀N₄OF₄ + 2 H₂O", "free_energy_at_25_C_kJ_per_mol": {"ωB97M-V": -62.5, "PBE0-D3(BJ)": -57.4, "r²SCAN-D4": -67.8, "LC-ωPBE-D3(BJ)": -64.4, "ωB97M-V in C-PCM": -54.8}, "energy_without_thermal_terms_by_ωB97M-V_kJ_per_mol": -142.1, "centre": "Si2", "centre's_charge": 1.77, "centre's_neighbours": [{"atoms": "Si2–N5", "group": "NH(Si), which leaves", "length_ang": 1.835, "bond_order": 0.57, "charge": -1.21, "hydrogen_bonds_accepted": 0}, {"atoms": "Si2–N1", "group": "NH₃", "length_ang": 1.996, "bond_order": 0.42, "charge": -0.75, "hydrogen_bonds_accepted": 0, "angle_from_the_leaving_atom": 90}, {"atoms": "Si2–N3", "group": "NH₂", "length_ang": 1.809, "bond_order": 0.64, "charge": -0.99, "hydrogen_bonds_accepted": 1, "angle_from_the_leaving_atom": 92}, {"atoms": "Si2–N4", "group": "NH₃", "length_ang": 1.972, "bond_order": 0.43, "charge": -0.75, "hydrogen_bonds_accepted": 0, "angle_from_the_leaving_atom": 91}, {"atoms": "Si2–F10", "group": "F", "length_ang": 1.759, "bond_order": 0.44, "charge": -0.64, "hydrogen_bonds_accepted": 0, "angle_from_the_leaving_atom": 85}, {"atoms": "Si2–O12", "group": "OH", "length_ang": 1.744, "bond_order": 0.6, "charge": -0.96, "hydrogen_bonds_accepted": 0, "angle_from_the_leaving_atom": 175}]}, {"point": "saddle 4", "what": "Between the two ends of its descents, Si2–N5 breaks.", "unstable_mode_per_cm": "52i", "that_mode_mostly_changes": ["Si2–N5"], "free_energy_at_25_C_kJ_per_mol": {"ωB97M-V": 13.5, "PBE0-D3(BJ)": 17.1, "r²SCAN-D4": 2.6, "LC-ωPBE-D3(BJ)": 18.9, "ωB97M-V in C-PCM": 17.1}, "energy_without_thermal_terms_by_ωB97M-V_kJ_per_mol": -58.9, "centre": "Si2", "centre's_charge": 1.85, "centre's_neighbours": [{"atoms": "Si2–N5", "group": "NH(Si), which leaves", "length_ang": 3.008, "bond_order": 0.07, "charge": -1.25, "hydrogen_bonds_accepted": 1}, {"atoms": "Si2–N1", "group": "NH₃", "length_ang": 1.94, "bond_order": 0.47, "charge": -0.76, "hydrogen_bonds_accepted": 0, "angle_from_the_leaving_atom": 81}, {"atoms": "Si2–N3", "group": "NH₃", "length_ang": 1.926, "bond_order": 0.46, "charge": -0.75, "hydrogen_bonds_accepted": 0, "angle_from_the_leaving_atom": 75}, {"atoms": "Si2–N4", "group": "NH₂", "length_ang": 1.718, "bond_order": 0.78, "charge": -1.07, "hydrogen_bonds_accepted": 0, "angle_from_the_leaving_atom": 173}, {"atoms": "Si2–F10", "group": "F", "length_ang": 1.671, "bond_order": 0.54, "charge": -0.61, "hydrogen_bonds_accepted": 0, "angle_from_the_leaving_atom": 74}, {"atoms": "Si2–O12", "group": "OH", "length_ang": 1.665, "bond_order": 0.73, "charge": -0.94, "hydrogen_bonds_accepted": 0, "angle_from_the_leaving_atom": 79}]}, {"point": "the products' complex", "molecules": "SiH₈N₃OF + SiH₂NF₃ + 2 H₂O", "free_energy_at_25_C_kJ_per_mol": {"ωB97M-V": -70.4, "PBE0-D3(BJ)": -66.3, "r²SCAN-D4": -81.3, "LC-ωPBE-D3(BJ)": -70.7, "ωB97M-V in C-PCM": -58.4}, "energy_without_thermal_terms_by_ωB97M-V_kJ_per_mol": -135.9, "centre": "Si2", "centre's_charge": 1.8, "centre's_neighbours": [{"atoms": "Si2–N5", "group": "NH₂(Si), which leaves", "length_ang": 3.648, "bond_order": 0, "charge": -1.08, "hydrogen_bonds_accepted": 0}, {"atoms": "Si2–N1", "group": "NH₃", "length_ang": 1.981, "bond_order": 0.42, "charge": -0.76, "hydrogen_bonds_accepted": 0}, {"atoms": "Si2–N3", "group": "NH₂", "length_ang": 1.713, "bond_order": 0.83, "charge": -1.04, "hydrogen_bonds_accepted": 0}, {"atoms": "Si2–N4", "group": "NH₃", "length_ang": 1.987, "bond_order": 0.42, "charge": -0.76, "hydrogen_bonds_accepted": 0}, {"atoms": "Si2–F10", "group": "F", "length_ang": 1.662, "bond_order": 0.54, "charge": -0.61, "hydrogen_bonds_accepted": 0}, {"atoms": "Si2–O12", "group": "O", "length_ang": 1.599, "bond_order": 0.9, "charge": -1.06, "hydrogen_bonds_accepted": 3}]}], "another_path": {"mechanism": "associative: the centre takes a new group, and the bond breaks afterwards", "points": ["the reactants' complex", "saddle 1", "intermediate 1", "saddle 2", "intermediate 2", {"point": "saddle 5", "what": "Between the two ends of its descents, Si2–O12 forms.", "unstable_mode_per_cm": "43i", "that_mode_mostly_changes": ["Si2–O12"], "free_energy_at_25_C_kJ_per_mol": {"ωB97M-V": 34.7, "PBE0-D3(BJ)": 37.5, "r²SCAN-D4": 25.9, "LC-ωPBE-D3(BJ)": 35.4, "ωB97M-V in C-PCM": 40.8}, "energy_without_thermal_terms_by_ωB97M-V_kJ_per_mol": -39.9, "centre": "Si2", "centre's_charge": 1.78, "centre's_neighbours": [{"atoms": "Si2–N5", "group": "NH(Si), which leaves", "length_ang": 1.783, "bond_order": 0.67, "charge": -1.2, "hydrogen_bonds_accepted": 0}, {"atoms": "Si2–N1", "group": "NH₃", "length_ang": 1.917, "bond_order": 0.49, "charge": -0.79, "hydrogen_bonds_accepted": 0, "angle_from_the_leaving_atom": 90}, {"atoms": "Si2–N3", "group": "NH₂", "length_ang": 1.73, "bond_order": 0.79, "charge": -1.06, "hydrogen_bonds_accepted": 0, "angle_from_the_leaving_atom": 104}, {"atoms": "Si2–N4", "group": "NH₃", "length_ang": 1.909, "bond_order": 0.52, "charge": -0.77, "hydrogen_bonds_accepted": 0, "angle_from_the_leaving_atom": 160}, {"atoms": "Si2–F10", "group": "F", "length_ang": 1.705, "bond_order": 0.5, "charge": -0.61, "hydrogen_bonds_accepted": 0, "angle_from_the_leaving_atom": 87}, {"atoms": "Si2–O12", "group": "OH₂", "length_ang": 2.567, "bond_order": 0.13, "charge": -0.78, "hydrogen_bonds_accepted": 0, "angle_from_the_leaving_atom": 85}]}, {"point": "intermediate 4", "what": "an adduct", "molecules": "Si₂H₁₁N₄OF₄⁺ + OH⁻ + H₂O", "free_energy_at_25_C_kJ_per_mol": {"ωB97M-V": 29.6, "PBE0-D3(BJ)": 30.9, "r²SCAN-D4": 18.9, "LC-ωPBE-D3(BJ)": 28.2, "ωB97M-V in C-PCM": 35.5}, "energy_without_thermal_terms_by_ωB97M-V_kJ_per_mol": -46.7, "centre": "Si2", "centre's_charge": 1.75, "centre's_neighbours": [{"atoms": "Si2–N5", "group": "NH(Si), which leaves", "length_ang": 1.812, "bond_order": 0.62, "charge": -1.21, "hydrogen_bonds_accepted": 0}, {"atoms": "Si2–N1", "group": "NH₃", "length_ang": 1.937, "bond_order": 0.48, "charge": -0.78, "hydrogen_bonds_accepted": 0, "angle_from_the_leaving_atom": 90}, {"atoms": "Si2–N3", "group": "NH₂", "length_ang": 1.774, "bond_order": 0.72, "charge": -1.07, "hydrogen_bonds_accepted": 0, "angle_from_the_leaving_atom": 100}, {"atoms": "Si2–N4", "group": "NH₃", "length_ang": 1.931, "bond_order": 0.49, "charge": -0.77, "hydrogen_bonds_accepted": 0, "angle_from_the_leaving_atom": 168}, {"atoms": "Si2–F10", "group": "F", "length_ang": 1.714, "bond_order": 0.48, "charge": -0.63, "hydrogen_bonds_accepted": 0, "angle_from_the_leaving_atom": 89}, {"atoms": "Si2–O12", "group": "OH₂", "length_ang": 2.039, "bond_order": 0.33, "charge": -0.71, "hydrogen_bonds_accepted": 0, "angle_from_the_leaving_atom": 88}]}, {"point": "saddle 6", "what": "Between the two ends of its descents, H21 moves from O12 to O11 and H25 moves from O11 to O13.", "unstable_mode_per_cm": "428i", "that_mode_mostly_changes": ["O13–H25", "O11–H25"], "free_energy_at_25_C_kJ_per_mol": {"ωB97M-V": 24.8, "PBE0-D3(BJ)": 23.5, "r²SCAN-D4": 9.4, "LC-ωPBE-D3(BJ)": 21.2, "ωB97M-V in C-PCM": 29.7}, "energy_without_thermal_terms_by_ωB97M-V_kJ_per_mol": -45.9, "note": "By ωB97M-V, with the thermal terms, it lies under a neighbouring minimum, and so is no barrier from that side.", "centre": "Si2", "centre's_charge": 1.75, "centre's_neighbours": [{"atoms": "Si2–N5", "group": "NH(Si), which leaves", "length_ang": 1.818, "bond_order": 0.61, "charge": -1.21, "hydrogen_bonds_accepted": 0}, {"atoms": "Si2–N1", "group": "NH₃", "length_ang": 1.943, "bond_order": 0.47, "charge": -0.78, "hydrogen_bonds_accepted": 0, "angle_from_the_leaving_atom": 91}, {"atoms": "Si2–N3", "group": "NH₂", "length_ang": 1.783, "bond_order": 0.71, "charge": -1.07, "hydrogen_bonds_accepted": 0, "angle_from_the_leaving_atom": 100}, {"atoms": "Si2–N4", "group": "NH₃", "length_ang": 1.946, "bond_order": 0.48, "charge": -0.76, "hydrogen_bonds_accepted": 0, "angle_from_the_leaving_atom": 170}, {"atoms": "Si2–F10", "group": "F", "length_ang": 1.716, "bond_order": 0.48, "charge": -0.63, "hydrogen_bonds_accepted": 0, "angle_from_the_leaving_atom": 89}, {"atoms": "Si2–O12", "group": "OH₂", "length_ang": 1.965, "bond_order": 0.38, "charge": -0.73, "hydrogen_bonds_accepted": 0, "angle_from_the_leaving_atom": 89}], "other_changing_bonds": [{"atoms": "O11–H21", "length_ang": 1.436, "bond_order": 0.26}, {"atoms": "O11–H25", "length_ang": 1.126, "bond_order": 0.52}, {"atoms": "O12–H21", "length_ang": 1.064, "bond_order": 0.59}, {"atoms": "O13–H25", "length_ang": 1.319, "bond_order": 0.35}]}, "intermediate 3", "saddle 4", "the products' complex"]}, "other_minima": [{"point": "intermediate 5", "what": "an adduct", "molecules": "Si₂H₁₀N₄OF₃⁺ + F⁻ + 2 H₂O", "free_energy_at_25_C_kJ_per_mol": {"ωB97M-V": -44.5, "PBE0-D3(BJ)": -48.0, "r²SCAN-D4": -53.9, "LC-ωPBE-D3(BJ)": -51.1, "ωB97M-V in C-PCM": -39.0}, "energy_without_thermal_terms_by_ωB97M-V_kJ_per_mol": -123.1, "centre": "Si2", "centre's_charge": 1.76, "centre's_neighbours": [{"atoms": "Si2–N5", "group": "NH(Si), which leaves", "length_ang": 1.762, "bond_order": 0.64, "charge": -1.25, "hydrogen_bonds_accepted": 0}, {"atoms": "Si2–N1", "group": "NH₃", "length_ang": 1.962, "bond_order": 0.46, "charge": -0.77, "hydrogen_bonds_accepted": 0, "angle_from_the_leaving_atom": 92}, {"atoms": "Si2–N3", "group": "NH₃", "length_ang": 1.991, "bond_order": 0.42, "charge": -0.76, "hydrogen_bonds_accepted": 0, "angle_from_the_leaving_atom": 91}, {"atoms": "Si2–N4", "group": "NH₂", "length_ang": 1.71, "bond_order": 0.84, "charge": -1.03, "hydrogen_bonds_accepted": 0, "angle_from_the_leaving_atom": 117}, {"atoms": "Si2–O12", "group": "OH", "length_ang": 1.652, "bond_order": 0.76, "charge": -0.93, "hydrogen_bonds_accepted": 0, "angle_from_the_leaving_atom": 115}]}], "ways_into_side_wells": [{"from": "intermediate 3", "to": "intermediate 5", "point": "saddle 7", "what": "Between the two ends of its descents, Si2–F10 breaks.", "unstable_mode_per_cm": "138i", "that_mode_mostly_changes": ["Si2–F10"], "free_energy_at_25_C_kJ_per_mol": {"ωB97M-V": -1.4, "PBE0-D3(BJ)": 0.8, "r²SCAN-D4": -7.1, "LC-ωPBE-D3(BJ)": -5.3, "ωB97M-V in C-PCM": 6.7}, "energy_without_thermal_terms_by_ωB97M-V_kJ_per_mol": -76.9, "centre": "Si2", "centre's_charge": 1.75, "centre's_neighbours": [{"atoms": "Si2–N5", "group": "NH(Si), which leaves", "length_ang": 1.763, "bond_order": 0.66, "charge": -1.23, "hydrogen_bonds_accepted": 0}, {"atoms": "Si2–N1", "group": "NH₃", "length_ang": 1.963, "bond_order": 0.44, "charge": -0.76, "hydrogen_bonds_accepted": 0, "angle_from_the_leaving_atom": 96}, {"atoms": "Si2–N3", "group": "NH₂", "length_ang": 1.756, "bond_order": 0.77, "charge": -0.98, "hydrogen_bonds_accepted": 1, "angle_from_the_leaving_atom": 107}, {"atoms": "Si2–N4", "group": "NH₃", "length_ang": 1.967, "bond_order": 0.45, "charge": -0.76, "hydrogen_bonds_accepted": 0, "angle_from_the_leaving_atom": 96}, {"atoms": "Si2–F10", "group": "F", "length_ang": 2.536, "bond_order": 0.12, "charge": -0.75, "hydrogen_bonds_accepted": 1, "angle_from_the_leaving_atom": 168}, {"atoms": "Si2–O12", "group": "OH", "length_ang": 1.688, "bond_order": 0.68, "charge": -0.93, "hydrogen_bonds_accepted": 0, "angle_from_the_leaving_atom": 99}]}, {"from": "intermediate 5", "to": "an adduct", "point": "saddle 8", "what": "Between the two ends of its descents, Si2–O13 forms.", "unstable_mode_per_cm": "100i", "that_mode_mostly_changes": ["Si2–O13"], "free_energy_at_25_C_kJ_per_mol": {"ωB97M-V": 19.7, "PBE0-D3(BJ)": 24.9, "r²SCAN-D4": 14.8, "LC-ωPBE-D3(BJ)": 18.1, "ωB97M-V in C-PCM": 31.6}, "energy_without_thermal_terms_by_ωB97M-V_kJ_per_mol": -58.7, "centre": "Si2", "centre's_charge": 1.75, "centre's_neighbours": [{"atoms": "Si2–N5", "group": "NH(Si), which leaves", "length_ang": 1.808, "bond_order": 0.61, "charge": -1.22, "hydrogen_bonds_accepted": 0}, {"atoms": "Si2–N1", "group": "NH₃", "length_ang": 2.02, "bond_order": 0.41, "charge": -0.76, "hydrogen_bonds_accepted": 0, "angle_from_the_leaving_atom": 164}, {"atoms": "Si2–N3", "group": "NH₃", "length_ang": 1.918, "bond_order": 0.51, "charge": -0.77, "hydrogen_bonds_accepted": 0, "angle_from_the_leaving_atom": 90}, {"atoms": "Si2–N4", "group": "NH₂", "length_ang": 1.724, "bond_order": 0.85, "charge": -1.01, "hydrogen_bonds_accepted": 0, "angle_from_the_leaving_atom": 95}, {"atoms": "Si2–O12", "group": "OH", "length_ang": 1.676, "bond_order": 0.69, "charge": -0.93, "hydrogen_bonds_accepted": 0, "angle_from_the_leaving_atom": 101}, {"atoms": "Si2–O13", "group": "OH₂", "length_ang": 2.8, "bond_order": 0.07, "charge": -0.79, "hydrogen_bonds_accepted": 0, "angle_from_the_leaving_atom": 77}]}, {"from": "an adduct", "to": "an adduct", "point": "saddle 9", "what": "Between the two ends of its descents, H22 moves from O11 to F10 and H23 moves from O12 to O11.", "unstable_mode_per_cm": "641i", "that_mode_mostly_changes": ["O12–H23", "O11–H23"], "free_energy_at_25_C_kJ_per_mol": {"ωB97M-V": 11.3, "PBE0-D3(BJ)": 10.1, "r²SCAN-D4": -1.3, "LC-ωPBE-D3(BJ)": 4.3, "ωB97M-V in C-PCM": 16.8}, "energy_without_thermal_terms_by_ωB97M-V_kJ_per_mol": -64.3, "centre": "Si2", "centre's_charge": 1.72, "centre's_neighbours": [{"atoms": "Si2–N5", "group": "NH(Si), which leaves", "length_ang": 1.836, "bond_order": 0.58, "charge": -1.21, "hydrogen_bonds_accepted": 0}, {"atoms": "Si2–N1", "group": "NH₃", "length_ang": 1.987, "bond_order": 0.43, "charge": -0.76, "hydrogen_bonds_accepted": 0, "angle_from_the_leaving_atom": 169}, {"atoms": "Si2–N3", "group": "NH₃", "length_ang": 1.999, "bond_order": 0.43, "charge": -0.75, "hydrogen_bonds_accepted": 0, "angle_from_the_leaving_atom": 90}, {"atoms": "Si2–N4", "group": "NH₂", "length_ang": 1.791, "bond_order": 0.69, "charge": -1.07, "hydrogen_bonds_accepted": 0, "angle_from_the_leaving_atom": 98}, {"atoms": "Si2–O12", "group": "OH", "length_ang": 1.892, "bond_order": 0.42, "charge": -0.77, "hydrogen_bonds_accepted": 1, "angle_from_the_leaving_atom": 85}, {"atoms": "Si2–O13", "group": "OH", "length_ang": 1.743, "bond_order": 0.6, "charge": -0.95, "hydrogen_bonds_accepted": 0, "angle_from_the_leaving_atom": 97}], "other_changing_bonds": [{"atoms": "F10–H22", "length_ang": 1.303, "bond_order": 0.28}, {"atoms": "O11–H22", "length_ang": 1.088, "bond_order": 0.56}, {"atoms": "O11–H23", "length_ang": 1.172, "bond_order": 0.46}, {"atoms": "O12–H23", "length_ang": 1.249, "bond_order": 0.39}]}], "net_reaction": {"about": "That bond's reaction with the neutral reagent, between separate molecules in the continuum with no explicit water, each at 1 mol/L but for water, which is pure. Against eight measured equilibria, ωB97M-V's net reactions are 28 kJ/mol (109%) too favourable for the four in which HF replaces a borate's OH, and 6 (47%) off on average for the rest. Against the NBS tables (Wagman et al., J. Phys. Chem. Ref. Data 11, Suppl. 2, 1982), ωB97M-V in SMD hydrates a lone HF 14 kJ/mol (43%) too weakly, and a water 4 kJ/mol (16%) too strongly, which by itself makes the side with HF too high.", "smiles": "F + N[Si](N)(N)N[Si](F)(F)F >> N[Si](F)(F)F + N[Si](N)(N)F", "free_energy_at_25_C_kJ_per_mol": {"ωB97M-V": -84.9, "PBE0-D3(BJ)": -80.5, "r²SCAN-D4": -87.7, "LC-ωPBE-D3(BJ)": -81.5, "CCSD(T)": -83.6, "ωB97M-V in C-PCM": -85.7}, "energy_without_thermal_terms_by_ωB97M-V_kJ_per_mol": -67.7}, "other_saddles_or_held_points": {"about": "These are the structures' own B3LYP-D4 energies, with no thermal terms, above the reactants' complex. None is on the paths above.", "list": [{"between": ["an adduct", "a side reaction's product"], "is_a_saddle": true, "energy_kJ_per_mol": -4.7, "changing_bonds_ang": ["N–H 1.26", "Si–O 2.58", "F–H 1.08", "O–H 1.25", "O–H 1.68", "O–H 1.27"]}, {"between": ["an adduct", "an adduct"], "is_a_saddle": true, "energy_kJ_per_mol": -2.9, "changing_bonds_ang": ["N–H 1.29", "F–H 1.06", "O–H 1.23", "O–H 1.31"]}, {"between": ["an adduct", "a side reaction's product"], "is_a_saddle": true, "energy_kJ_per_mol": 13.5, "changing_bonds_ang": ["Si–O 2.49", "O–H 1.23", "O–H 1.20"]}, {"between": ["the products' complex", "an adduct"], "is_a_saddle": true, "energy_kJ_per_mol": 27.7, "changing_bonds_ang": ["Si–N 2.44"]}, {"between": ["an adduct", "an adduct"], "is_a_saddle": true, "energy_kJ_per_mol": 31.2, "changing_bonds_ang": ["N–H 1.33", "O–H 1.19", "O–H 1.49", "O–H 1.04"]}, {"between": ["intermediate 3", "an adduct"], "is_a_saddle": true, "energy_kJ_per_mol": 37.3, "changing_bonds_ang": ["N–H 1.28", "O–H 1.69", "O–H 1.23"]}, {"between": ["intermediate 4", "intermediate 1"], "is_a_saddle": true, "energy_kJ_per_mol": 39.3, "changing_bonds_ang": ["N–H 1.07", "Si–O 2.47"]}]}, "starts_in_the_search": 8639, "series": ["Si(NH₂)₃ bound to N, in which what changes is the group that leaves", "Si(NH₂)₃–NHSiF₃ with each etchant"], "structures_ang": {"the separate cluster": ["N 0.958 1.540 -1.154", "Si -0.173 0.371 -0.635", "N -1.023 1.132 0.652", "N -0.908 -0.220 -2.062", "N 0.402 -1.086 0.161", "Si 0.631 -1.305 1.794", "F -0.702 -1.359 2.674", "F 1.518 -0.186 2.509", "F 1.370 -2.691 2.084", "H 1.450 2.126 -0.484", "H 1.519 1.382 -1.987", "H -1.227 2.128 0.588", "H -1.792 0.649 1.112", "H -1.236 0.429 -2.774", "H -1.487 -1.055 -2.037", "H 0.701 -1.854 -0.442"], "the reactants' complex": ["N -1.392 1.107 1.203", "Si 0.387 1.100 0.776", "N 1.369 2.017 1.795", "N 0.387 1.767 -0.775", "N 0.800 -0.555 1.040", "Si 2.262 -1.200 1.508", "F 2.677 -0.872 3.012", "F 3.513 -0.702 0.652", "F 2.243 -2.787 1.389", "F -2.760 -0.413 -0.385", "O -1.053 -2.422 -0.161", "O 0.313 -1.676 -2.532", "O -1.618 0.281 -2.598", "H -1.561 0.769 2.158", "H -1.791 2.052 1.153", "H 1.563 1.749 2.758", "H 1.489 3.017 1.652", "H 1.273 2.028 -1.205", "H -0.280 1.446 -1.480", "H -0.344 -0.944 -2.638", "H -1.768 -1.740 -0.233", "H -1.988 0.483 0.549", "H 0.118 -1.261 0.689", "H 1.113 -1.241 -2.198", "H -0.558 -2.323 -1.003", "H -2.246 0.301 -3.335", "H -2.146 0.019 -1.790"], "saddle 1": ["N 1.035 1.194 0.312", "Si 0.673 -0.294 -0.706", "N 2.004 -1.332 -0.606", "N -0.991 -0.607 -0.535", "N 0.749 0.321 -2.342", "Si -0.457 1.080 -3.206", "F -1.187 2.257 -2.418", "F -1.651 0.136 -3.684", "F 0.130 1.725 -4.540", "F 0.608 -0.952 1.723", "O -0.081 -3.457 1.719", "O -1.284 0.305 2.949", "O -1.370 2.410 1.215", "H 1.430 0.896 1.212", "H 1.704 1.825 -0.145", "H 2.189 -1.858 0.242", "H 2.379 -1.776 -1.440", "H -1.449 -1.171 -1.249", "H -1.356 -0.837 0.386", "H 1.659 0.278 -2.805", "H -0.561 -0.222 2.500", "H 0.193 -3.820 2.574", "H 0.198 -2.501 1.745", "H -2.064 -0.269 2.940", "H -1.439 1.692 1.896", "H 0.177 1.749 0.543", "H -1.240 3.226 1.721"], "intermediate 1": ["N 0.141 1.654 -0.579", "Si -0.828 0.173 0.294", "N -2.268 0.600 -0.591", "N -0.392 0.815 1.858", "N 0.294 -0.961 -0.459", "Si 0.219 -2.611 -0.250", "F 0.417 -3.165 1.236", "F -1.094 -3.350 -0.782", "F 1.409 -3.297 -1.076", "F -1.611 -1.197 1.013", "O 2.217 -0.094 2.314", "O 2.993 1.349 0.107", "O -1.992 -0.682 -3.113", "H -0.206 2.578 -0.303", "H 0.061 1.613 -1.601", "H -3.144 0.225 -0.230", "H -2.410 1.569 -0.872", "H -0.257 1.821 1.956", "H -0.951 0.481 2.642", "H 3.398 0.745 -0.533", "H 2.818 0.793 0.907", "H 2.526 0.293 3.147", "H 1.268 0.208 2.219", "H 1.057 -0.623 -1.044", "H -2.110 -0.232 -2.234", "H 1.156 1.634 -0.361", "H -2.711 -0.338 -3.663"], "saddle 2": ["N -0.632 0.716 -1.450", "Si -0.940 -0.928 -0.448", "N -2.378 -1.215 -1.306", "N 0.652 -1.568 -1.142", "N -0.720 -0.069 1.055", "Si -0.561 -0.806 2.541", "F -1.840 -1.578 3.103", "F 0.637 -1.855 2.683", "F -0.248 0.303 3.650", "F -1.089 -2.392 0.445", "O 1.791 1.831 -0.519", "O 2.716 -0.350 -0.002", "O 0.034 2.830 1.205", "H -0.647 0.572 -2.465", "H 0.282 1.175 -1.218", "H -2.966 -2.020 -1.113", "H -2.783 -0.589 -1.995", "H 0.774 -1.393 -2.145", "H 1.513 -1.111 -0.643", "H 2.699 -0.468 0.958", "H 2.287 0.795 -0.241", "H 2.433 2.364 -1.008", "H 0.736 -2.580 -1.011", "H -0.574 0.951 1.063", "H 0.739 2.555 0.550", "H -1.360 1.412 -1.254", "H -0.554 3.417 0.708"], "intermediate 2": ["N -0.598 0.710 -1.446", "Si -0.943 -0.909 -0.449", "N -2.382 -1.188 -1.307", "N 0.639 -1.603 -1.156", "N -0.694 -0.066 1.057", "Si -0.560 -0.813 2.541", "F -1.859 -1.558 3.094", "F 0.614 -1.888 2.686", "F -0.230 0.286 3.656", "F -1.107 -2.376 0.442", "O 1.693 1.899 -0.563", "O 2.791 -0.323 0.056", "O 0.050 2.822 1.210", "H -0.593 0.560 -2.460", "H 0.324 1.185 -1.192", "H -2.979 -1.985 -1.111", "H -2.779 -0.558 -1.997", "H 0.761 -1.433 -2.161", "H 1.485 -1.184 -0.677", "H 2.761 -0.396 1.021", "H 2.410 0.611 -0.165", "H 2.212 2.505 -1.110", "H 0.695 -2.618 -1.021", "H -0.533 0.953 1.071", "H 0.730 2.556 0.499", "H -1.330 1.407 -1.273", "H -0.577 3.404 0.757"], "saddle 3": ["N 0.241 0.968 -1.164", "Si -0.801 -0.335 -0.205", "N -2.412 0.136 -0.575", "N -0.649 0.795 1.323", "N -0.469 -1.523 -1.496", "Si -0.391 -3.165 -1.279", "F 0.766 -3.711 -0.319", "F -1.712 -3.873 -0.719", "F -0.113 -3.891 -2.680", "F -0.829 -1.623 0.896", "O 1.960 1.388 1.862", "O 1.745 -0.724 0.419", "O 1.278 3.308 0.266", "H 1.152 0.573 -1.419", "H 0.450 1.864 -0.681", "H -2.995 0.671 0.063", "H -2.973 -0.437 -1.199", "H -1.078 1.712 1.158", "H -1.145 0.383 2.118", "H 1.735 -1.538 0.941", "H 1.962 0.024 1.071", "H 2.275 1.464 2.773", "H 0.346 0.997 1.646", "H -0.331 -1.192 -2.450", "H 1.594 2.647 0.973", "H -0.239 1.210 -2.037", "H 0.633 3.873 0.715"], "intermediate 3": ["N 2.023 1.606 -0.706", "Si 0.454 0.380 -0.850", "N -0.703 1.615 -0.210", "N -0.971 -0.955 -1.122", "N 0.801 -0.274 0.829", "Si 1.811 -1.535 1.152", "F 1.462 -2.961 0.503", "F 1.833 -1.853 2.730", "F 3.364 -1.338 0.796", "F 1.590 -0.843 -1.402", "O -2.307 -1.863 1.529", "O 0.225 0.915 -2.494", "O -2.985 0.703 0.931", "H 2.212 1.885 0.260", "H 1.883 2.460 -1.251", "H -2.133 1.059 0.494", "H -0.973 2.305 -0.912", "H -1.769 -0.551 -1.619", "H -1.329 -1.352 -0.243", "H 0.692 0.365 -3.136", "H -0.332 2.146 0.580", "H -1.608 -1.849 2.199", "H -0.638 -1.737 -1.691", "H 0.269 0.104 1.611", "H -2.574 -0.914 1.422", "H 2.878 1.165 -1.058", "H -3.173 1.314 1.659"], "saddle 4": ["N 1.705 -0.341 -0.361", "Si 0.704 0.309 1.167", "N -0.807 1.087 2.074", "N 1.910 0.410 2.387", "N -1.470 0.469 -0.906", "Si -1.491 1.950 -1.578", "F -1.644 3.244 -0.615", "F -0.130 2.257 -2.388", "F -2.629 2.290 -2.685", "F 0.866 1.812 0.453", "O 0.221 -3.274 -0.387", "O -0.043 -1.165 1.374", "O -0.292 -1.428 -2.266", "H 1.122 -0.581 -1.179", "H 2.231 -1.190 -0.127", "H -1.092 0.533 2.886", "H -1.602 1.118 1.427", "H 2.643 1.111 2.320", "H 2.262 -0.446 2.809", "H 0.111 -1.922 0.763", "H -0.633 2.045 2.393", "H -0.516 -3.889 -0.252", "H -0.035 -2.727 -1.175", "H -2.337 0.111 -0.502", "H -0.618 -1.467 -3.176", "H 2.390 0.353 -0.673", "H -0.825 -0.671 -1.782"], "the products' complex": ["N 1.229 1.386 -1.397", "Si -0.148 -0.034 -1.285", "N -0.635 0.318 -2.889", "N -1.303 -1.650 -1.298", "N 0.478 -0.879 2.209", "Si 2.116 -0.993 2.040", "F 2.720 -2.295 1.334", "F 2.878 -0.978 3.445", "F 2.681 0.236 1.192", "F 1.124 -1.089 -1.099", "O -0.052 2.639 1.456", "O -0.764 0.515 0.084", "O -3.074 -0.174 1.130", "H 1.805 1.383 -0.551", "H 0.819 2.322 -1.464", "H -2.194 0.099 0.723", "H -0.338 1.147 -3.395", "H -2.298 -1.416 -1.370", "H -1.194 -2.167 -0.421", "H -0.085 -0.409 1.473", "H -1.415 -0.141 -3.352", "H -0.304 1.825 0.919", "H -1.095 -2.308 -2.055", "H -0.058 -1.454 2.854", "H 0.526 2.301 2.155", "H 1.870 1.280 -2.190", "H -3.291 0.536 1.750"], "saddle 5": ["N 0.103 0.932 -1.109", "Si 0.869 -0.197 0.237", "N 2.405 0.582 0.399", "N -0.027 0.841 1.565", "N 1.145 -1.458 -0.993", "Si 1.442 -3.056 -0.654", "F 2.696 -3.364 0.290", "F 0.247 -3.891 0.005", "F 1.763 -3.845 -2.011", "F 0.857 -1.443 1.401", "O -3.220 1.191 -0.179", "O -1.584 -0.946 0.146", "O -1.296 2.834 0.236", "H -0.585 0.447 -1.692", "H 0.847 1.259 -1.732", "H 3.221 0.105 0.022", "H 2.654 1.076 1.253", "H -0.800 0.309 1.974", "H 0.609 1.054 2.340", "H -1.701 -1.548 -0.604", "H -2.250 -0.219 0.008", "H -3.886 1.282 0.519", "H -0.435 1.748 1.217", "H 1.155 -1.202 -1.979", "H -2.530 1.931 -0.007", "H -0.386 1.790 -0.721", "H -1.312 3.786 0.067"], "intermediate 4": ["N 0.151 1.004 -1.170", "Si 0.645 -0.244 0.228", "N 2.260 0.466 0.418", "N -0.083 0.930 1.577", "N 0.992 -1.515 -1.016", "Si 1.434 -3.070 -0.662", "F 2.723 -3.261 0.270", "F 0.327 -3.992 0.040", "F 1.802 -3.866 -2.005", "F 0.728 -1.459 1.434", "O -3.112 1.057 -0.087", "O -1.317 -0.785 0.109", "O -1.381 2.872 0.138", "H -0.448 0.593 -1.891", "H 0.998 1.340 -1.635", "H 3.000 -0.035 -0.070", "H 2.582 0.633 1.370", "H -0.790 0.454 2.143", "H 0.646 1.231 2.230", "H -1.451 -1.428 -0.605", "H -2.063 -0.085 0.028", "H -3.701 1.058 0.682", "H -0.533 1.800 1.195", "H 1.018 -1.258 -2.001", "H -2.492 1.893 0.017", "H -0.362 1.851 -0.809", "H -1.573 3.817 0.071"], "saddle 6": ["N 0.173 1.028 -1.156", "Si 0.614 -0.255 0.235", "N 2.242 0.442 0.439", "N -0.071 0.938 1.611", "N 0.964 -1.523 -1.020", "Si 1.426 -3.073 -0.677", "F 2.724 -3.252 0.245", "F 0.337 -4.010 0.033", "F 1.793 -3.863 -2.024", "F 0.714 -1.468 1.444", "O -3.049 1.029 -0.074", "O -1.289 -0.735 0.120", "O -1.473 2.875 0.136", "H -0.384 0.625 -1.915", "H 1.034 1.393 -1.572", "H 2.957 -0.006 -0.131", "H 2.597 0.465 1.395", "H -0.779 0.477 2.189", "H 0.678 1.223 2.248", "H -1.436 -1.399 -0.571", "H -2.064 -0.009 0.041", "H -3.636 1.007 0.696", "H -0.506 1.809 1.247", "H 0.981 -1.262 -2.005", "H -2.406 1.949 0.025", "H -0.372 1.851 -0.802", "H -1.771 3.746 -0.159"], "intermediate 5": ["N 1.536 0.239 -0.639", "Si -0.243 -0.588 -0.677", "N -2.047 -1.418 -0.828", "N 0.415 -1.966 -1.447", "N -0.326 -0.627 1.083", "Si -0.066 -1.913 2.084", "F -0.881 -3.218 1.646", "F 1.440 -2.443 2.198", "F -0.487 -1.596 3.591", "F 1.551 2.707 0.615", "O 0.244 3.187 -1.527", "O -0.929 0.744 -1.372", "O -0.238 2.000 2.316", "H 1.897 0.442 -1.577", "H 2.222 -0.377 -0.193", "H -2.736 -0.846 -0.331", "H -2.368 -1.483 -1.799", "H 1.389 -2.048 -1.722", "H 0.449 2.337 1.668", "H -0.436 1.597 -1.478", "H -2.109 -2.360 -0.430", "H 0.877 3.316 -2.248", "H -0.139 -2.740 -1.801", "H -0.344 0.302 1.547", "H 0.800 3.097 -0.695", "H 1.565 1.141 -0.113", "H -1.037 2.514 2.130"], "saddle 7": ["N 1.545 -1.269 -0.802", "Si 0.023 -0.220 -0.140", "N 0.782 -0.200 1.443", "N -1.611 0.470 0.710", "N 0.472 1.289 -0.933", "Si 0.060 1.811 -2.449", "F 0.536 0.872 -3.652", "F -1.507 1.983 -2.715", "F 0.700 3.242 -2.755", "F -0.623 -2.591 0.488", "O 2.097 2.298 1.564", "O -0.934 -0.877 -1.365", "O -2.466 -1.995 2.120", "H 1.420 -2.242 -0.501", "H 1.585 -1.272 -1.824", "H 1.686 1.392 1.584", "H 1.502 -0.896 1.630", "H -2.268 0.811 0.004", "H -1.438 1.247 1.356", "H -1.144 -1.795 -1.107", "H 0.172 -0.176 2.259", "H -1.752 -2.316 1.481", "H -2.097 -0.271 1.246", "H -3.289 -2.403 1.814", "H 3.036 2.139 1.385", "H 2.461 -0.953 -0.467", "H 1.052 1.922 -0.374"], "saddle 8": ["N -1.969 1.328 -0.813", "Si -1.217 -0.377 -0.034", "N -0.037 -0.207 -1.536", "N -1.832 0.187 1.475", "N -0.131 -1.623 0.698", "Si 1.180 -1.550 1.706", "F 1.494 -3.029 2.255", "F 1.008 -0.682 3.035", "F 2.609 -1.136 1.101", "F 1.591 1.953 -1.451", "O 3.598 0.268 -1.396", "O -2.305 -1.352 -0.856", "O 0.946 1.142 0.888", "H -1.392 2.150 -0.605", "H -2.899 1.523 -0.430", "H 0.612 -0.998 -1.565", "H -0.557 -0.229 -2.420", "H -2.273 1.089 1.627", "H -1.500 -0.212 2.346", "H -0.272 -2.552 0.294", "H -3.018 -1.709 -0.308", "H 1.245 1.602 0.055", "H 3.378 -0.265 -0.617", "H 2.861 0.935 -1.441", "H 0.558 0.660 -1.558", "H -2.088 1.304 -1.831", "H 0.411 1.780 1.379"], "saddle 9": ["N -0.619 1.957 -0.598", "Si 0.656 0.436 -0.502", "N -0.866 -0.735 -1.057", "N 1.094 0.630 -2.228", "N 1.668 -1.050 -0.130", "Si 1.600 -1.923 1.270", "F 0.215 -2.667 1.609", "F 1.994 -1.201 2.649", "F 2.648 -3.145 1.209", "F -3.233 0.766 -0.390", "O -2.422 0.094 1.750", "O -0.061 0.164 1.228", "O 1.769 1.616 0.138", "H -1.619 1.698 -0.591", "H -0.446 2.483 -1.458", "H -0.945 -1.553 -0.448", "H -0.718 -1.100 -2.000", "H 1.119 -0.218 -2.793", "H 1.978 1.116 -2.373", "H 2.320 -1.362 -0.848", "H 0.347 0.791 1.845", "H -2.872 0.383 0.803", "H -1.272 0.097 1.526", "H -2.698 -0.815 1.948", "H -1.795 -0.284 -1.050", "H -0.476 2.603 0.182", "H 2.633 1.218 0.308"]}, "run_times": ["search by a learned potential (OrbMol-v2) plus a model of solvation (27 atoms): 623 s on 32 vCPUs (AMD EPYC).", "convergence of saddles, with the descents to their ends, by B3LYP-D4 in C-PCM water, in PySCF, 17 runs (27 atoms): 237 to 1,012 s each on 8 vCPUs (AMD EPYC, Intel Xeon).", "relaxation of the lowest candidates by B3LYP-D4 in C-PCM water, in PySCF, 9 runs (16 to 27 atoms): 146 to 503 s each on 8 vCPUs (AMD EPYC, Intel Xeon).", "vibrations by B3LYP-D4 in C-PCM water, in PySCF, 16 runs (27 atoms): 407 to 1,109 s each on 32 vCPUs (AMD EPYC, Intel Xeon).", "def2-TZVPD single points in PySCF, in four functionals in SMD water, and in ωB97M-V also in C-PCM and a vacuum, 22 runs (27 atoms): 454 to 871 s each on 8 vCPUs (AMD EPYC, Intel Xeon).", "search by a learned potential (OrbMol-v2) plus a model of solvation, 4 runs (11 to 16 atoms): 122 to 238 s each on 16 vCPUs (AMD EPYC, Intel Xeon).", "vibrations by B3LYP-D4 in C-PCM water, in PySCF (16 atoms): 237 s on 16 vCPUs (AMD EPYC).", "relaxation of the lowest candidates by B3LYP-D4 in C-PCM water, in PySCF, 8 runs (2 to 11 atoms): 12 to 117 s each on 4 vCPUs (AMD EPYC, Intel Xeon).", "vibrations by B3LYP-D4 in C-PCM water, in PySCF, 5 runs (2 to 11 atoms): 7 to 154 s each on 4 vCPUs (AMD EPYC, Intel Xeon).", "def2-TZVPD single points in PySCF, in four functionals in SMD water, and in ωB97M-V also in C-PCM and a vacuum, 6 runs (2 to 16 atoms): 11 to 313 s each on 4 vCPUs (AMD EPYC, Intel Xeon).", "search by a learned potential (OrbMol-v2) plus a model of solvation, 2 runs (2 to 7 atoms): 11 to 131 s each on 4 vCPUs (AMD EPYC)."]}